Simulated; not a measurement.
{"formula": "K2Ca3Cl8", "space_group": "C2/m", "property": "spin–orbit splittings at the band edges", "method": {"name": "r²SCAN with spin–orbit coupling", "program": "dft", "known_error": "In our tests on 11 semiconductors with no atom heavier than tellurium, r²SCAN's split-off energies were typically 5% under the measured ones (in Carrier and Wei, arXiv:cond-mat/0403409), while its gaps are usually too narrow, and its spin splittings have had only one test against measurement (Sakano et al., arXiv:1205.3005)."}, "notes": ["The bands, and so the gap, were made self-consistent with spin–orbit coupling, with no atom moved.", "The crystal has an inversion, which with time reversal keeps every level twofold, so no band's spins are split.", "Coordinates of k are in the reciprocal axes of the conventional cell.", "The remaining notes are on the crystal's structure and ground state.", "The gap of a halide in r²SCAN+rVV10 is typically 25 to 35% too narrow, by our tests."], "values": {"r²SCAN_gap_without_the_coupling_eV": 6.15, "r²SCAN_gap_with_the_coupling_eV": 6.15, "valence_top_at": "zone-boundary point k = (0.5, 0.5, −0.5)", "conduction_bottom_at": "Γ", "valence_spin_splitting_meV": 0, "valence_spin_splitting_coefficient_α_eV_Å": 0, "conduction_spin_splitting_meV": 0, "conduction_spin_splitting_coefficient_α_eV_Å": 0}, "structure": {"cell": {"a": 14.917, "b": 8.176, "c": 6.962, "beta": 109.35}, "sites": [["K", "4i", 0.2697, 0, 0.8393], ["Ca", "2a", 0, 0, 0], ["Ca", "4h", 0, 0.2599, 0.5], ["Cl", "4i", 0.1029, 0, 0.4098], ["Cl", "4i", 0.3863, 0, 0.5493], ["Cl", "8j", 0.1084, 0.2273, 0.898]], "relaxed_in": "r²SCAN+rVV10", "starting_structure": "a calculated one from the Open Quantum Materials Database"}, "ground_state": {"method": "r²SCAN+rVV10", "program": "dft", "energy_above_hull_meV_per_atom": 31, "magnetic_order": "none"}, "notes_on_the_results": {"notes": ["Without the coupling, neither edge is a threefold level that lies clear of the other bands, so no split-off energy is given."]}, "run_times": {"this_property": ["r²SCAN single point (13 atoms, 30 k-points): 10 s on 4 vCPUs (Intel Xeon).", "r²SCAN single point (13 atoms, 120 k-points): 7 s on 16 vCPUs (AMD EPYC).", "r²SCAN single point with band energies (13 atoms, 30 k-points, bands at 77 k-points): 9 s on 16 vCPUs (AMD EPYC).", "r²SCAN single point with band energies (13 atoms, 30 k-points, bands at 27 k-points): 24 s on 4 vCPUs (Intel Xeon).", "r²SCAN+SOC single point with band energies (13 atoms, 30 k-points, with a search for the band edges over many further k-points): 14 s on 16 vCPUs (AMD EPYC).", "Together these used 10 vCPU-minutes."]}}